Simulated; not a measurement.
{"fragment": "CH2CH", "formula": "C2H3", "face": "TiSi(210)", "about": "Part of a network of reactions for the thermal atomic layer deposition of TiSi on itself. The slab was cut from the crystal at rev-vdW-DF2's lattice (a = 6.520, b = 3.632, c = 4.994 Å), and is 8.2 Å thick, with its lowest 56% of atoms held and Si outermost. In rev-vdW-DF2 it had the lowest surface energy of 38 endings of 9 low-index faces that aren't polar, each in its smallest cell, at chemical potentials midway between those of the film's equilibria with its two neighbouring solids. In rev-vdW-DF2's tests of this slab with Cl, CO and an adatom, a finer k-mesh than the energies' moved an energy of adsorption by up to 0.005 eV (0.3%), a wider cell (where the site was the same) by 0.006 eV (0.4%), and more held layers by 0.03 eV (1.6%), where the percentages are of those energies' mean size.", "method": "Plane-wave PAW DFT. rev-vdW-DF2 made the structures and vibrations, from starts that learned potentials proposed, and r²SCAN+rVV10, optB88-vdW and RPBE are single points on those structures. optB88-vdW is close kin to rev-vdW-DF2, so their agreement shows little, and RPBE has no dispersion, so it binds large fragments too weakly. A star marks what is adsorbed. Each fragment is alone in its cell on a clean face, where a film that grows is crowded and rough. Energies are electronic, with no zero-point energy unless they say so. The slab is Ti32Si32, with its lowest 36 atoms held, in a cell of 0.97 nm² by 25 Å, with a dipole correction. Its k-mesh is 2×2 shifted for structures and 3×3 shifted for energies, which are extrapolated from a Gaussian smearing of 0.2 eV. Each energy had a search for lower electronic states. rev-vdW-DF2's also tested for a magnet, and the other methods have spin only where it found one. Free molecules and solids were relaxed in rev-vdW-DF2 too, in cells and meshes of their own, and each method has one cutoff for them and the slab. Atoms count as bonded within 1.22 times the sum of their covalent radii plus 0.1 Å, and hollows of different stacking aren't told apart. Wavenumbers are with the slab held still, so by the reduced mass the stretch of a bond to one of its atoms is too low, by up to about half where that atom is much the lighter.", "search": "The learned potential PET-MAD relaxed 40 starts, which were made by docking it at random sites. It then tried 16 changes to the lowest. Another learned potential relaxed 96 more starts. DFT relaxed 5 of the proposed structures.", "known_errors": ["Against 9 binding energies of H, O and small molecules on Ru, Rh and Ir, derived from measurements, the mean absolute error was 0.33 eV (29% of the mean size) in rev-vdW-DF2, 0.49 (43%) in r²SCAN+rVV10, 0.33 (29%) in optB88-vdW and 0.29 (25%) in RPBE. In rev-vdW-DF2, all of them were too strong. RPBE's error is mostly that of NH₃ and two alkanes, which it binds too weakly or not at all. In rev-vdW-DF2, 7 differences between them of over 0.2 eV (0.61 on average) were 25% off, and 100% had the right sign. So rev-vdW-DF2 missed our pass mark (0.2 eV and 25%, with differences under 50% off and 85% right in sign). Trends between faces are barely tested. No measured case had a halogen, a precursor or a large ligand, or was on Mo or a compound.", "A random 75 early fragments were searched again, about three times as hard and from another seed. In rev-vdW-DF2 that found a state over 0.1 eV lower (3% of a mean formation energy) in 6 of them, by at most 0.8 eV. The larger ones among them had had about 50 to 65 starts on PET-MAD, where later ones have 112."], "formation_energy_eV": {"reaction": "2 CH4(g) → CH2CH* + 2.5 H2(g)", "rev-vdW-DF2": 1.67, "r²SCAN+rVV10": 1.9, "optB88-vdW": 1.67, "RPBE": 2.48, "range": "0.81 eV, 42% of their mean size (0.23 eV without RPBE)", "signs": "agree"}, "in_rev-vdW-DF2": {"bonded": "C to 1 Si and 2 Ti; H to 1 Ti; C to 1 Ti", "bonds_to_the_slab_Å": {"C1–Si(s)": [1.89], "C1–Ti(s)": [2.28, 2.33], "H2–Ti(s)": [2.04], "C3–Ti(s)": [2.28]}, "own_bonds_Å": {"C1–H2": 1.14, "C1–C3": 1.42, "C3–H4": 1.09, "C3–H5": 1.09}, "bader_charge_e": -1.21, "bader_charges_e": {"C1": -1.02, "H2": -0.02, "C3": -0.23, "H4": 0.03, "H5": 0.03}, "work_function_eV": {"clean": 4.59, "with_it": 4.47}, "d_band_centre_of_the_bonded_atoms_when_clean_eV": 1.05, "largest_move_of_a_slab_atom_Å": 0.17, "wavenumbers_cm-1": "171 227 276 376 503 542 698 775 985 1216 1262 1415 2576 3008 3088", "poses_and_their_eV_above_it_on_the_structures_mesh": [["C to 1 Si and 2 Ti; H to 1 Ti; C to 1 Ti", 0.0], ["C to 1 Si and 2 Ti; H to 1 Ti; C to 1 Ti", 0.09], ["C to 1 Si and 2 Ti; H to 1 Ti; C to 1 Ti", 0.14], ["C to 1 Si and 1 Ti; C to 2 Ti; H to 1 Ti", 0.28], ["C to 1 Si and 1 Ti; C to 1 Ti", 0.42]], "structure_Å": "C1 0.00 0.00 1.03; H2 0.76 -0.82 1.22; C3 -1.16 -0.02 1.84; H4 -1.57 0.90 2.25; H5 -1.43 -0.94 2.38; Ti(s) 0.98 -1.08 -0.79; Ti(s) -1.82 0.13 -0.34; Si(s) 0.38 1.58 0.06"}, "run_times": ["a search for a fragment's poses with the learned potential PET-MAD (69 atoms): 147 s on 16 vCPUs (AMD EPYC).", "relaxations with a learned potential, and not DFT (69 atoms): 15 s on one shared H100.", "rev-vdW-DF2 relaxation of a slab, 6 runs (64 to 69 atoms): 52 to 92 s each on 16 vCPUs (AMD EPYC, Intel Xeon).", "rev-vdW-DF2 single point on a slab, with a search for lower electronic states, 3 runs (64 to 69 atoms): 60 to 227 s each on 16 vCPUs (AMD EPYC, Intel Xeon).", "r²SCAN+rVV10 single point on a slab, with a search for lower electronic states, 2 runs (64 to 69 atoms): 127 to 346 s each on 16 vCPUs (AMD EPYC, Intel Xeon).", "optB88-vdW single point on a slab, with a search for lower electronic states, 2 runs (64 to 69 atoms): 61 to 72 s each on 16 vCPUs (Intel Xeon).", "RPBE single point on a slab, with a search for lower electronic states, 2 runs (64 to 69 atoms): 32 to 79 s each on 16 vCPUs (Intel Xeon).", "rev-vdW-DF2 force constants of an adsorbate by finite differences in the DFT code (69 atoms): 273 s on 16 vCPUs (AMD EPYC)."]}